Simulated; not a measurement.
{"formula": "Y2Zr8O19", "space_group": "P-4m2", "property": "Seebeck coefficient against doping and temperature", "of": {"carriers": "holes"}, "method": {"name": "Boltzmann equation at a constant relaxation time, on HSE06's bands with spin–orbit coupling, as our own script fitted them to its levels and r²SCAN's", "program": "The DFT code and BoltzTraP2 26.3.1", "known_error": "In our only tests with gaps over 1 eV in r²SCAN, on three oxides and TiCoSb, whose gaps reach 2.2 eV, it fell short of all 14 measured coefficients, typically by a third. Our checks add no k-points between the lines that a note describes, so a value can occasionally be off by several times what they show, above all where many bands cross near an edge, as in a supercell."}, "notes": ["Each mass is that of one parabolic band with as many holes and the same conductivity or Seebeck coefficient.", "While one sign of carrier conducts, the coefficient depends on how the relaxation time changes with energy, and not on its length. The second set of values has scattering in proportion to the density of states, which in doped crystals missed measurements by more, nearly always falling short, and sometimes had the wrong sign.", "Doping only moves the Fermi level in the static crystal's bands, which is crude at 10²¹ per cm³. Phonon drag and polarons are left out, and whether the crystal can be so doped or so heated isn't calculated.", "The remaining notes are on the crystal's structure and ground state.", "The gap in r²SCAN is typically 20 to 30% too narrow, by our tests."], "caution": "Some of these results are doubtful; see the notes after them.", "values": {"net_doping_per_cm3": [1e+18, 1e+19, 1e+20, 1e+21], "seebeck_coefficient_microvolt_per_K": {"300 K": [683, 484, 286, 88], "600 K": [747, 549, 350, 156], "900 K": [788, 589, 391, 193]}, "seebeck_coefficient_with_scattering_by_density_of_states_microvolt_per_K": {"300 K": [711, 513, 312, 91], "600 K": [750, 551, 351, 142], "900 K": [777, 578, 379, 175]}, "seebeck_coefficient_by_axis_microvolt_per_K": {"a": {"300 K": [700, 501, 301, 91], "600 K": [755, 556, 357, 159], "900 K": [792, 594, 395, 194]}, "c": {"300 K": [null, null, null, null], "600 K": [null, null, null, null], "900 K": [null, null, null, null]}}, "conductivity_over_relaxation_time_1e18_per_ohm_m_s": {"300 K": [0.0033, 0.033, 0.33, 3.8], "600 K": [0.0038, 0.038, 0.39, 4.5], "900 K": [0.0045, 0.045, 0.45, 5.1]}, "conductivity_over_relaxation_time_by_axis_1e18_per_ohm_m_s": {"a": {"300 K": [0.0042, 0.043, 0.43, 5.6], "600 K": [0.0054, 0.054, 0.55, 6.7], "900 K": [0.0065, 0.065, 0.66, 7.6]}, "c": {"300 K": [null, null, null, null], "600 K": [null, null, null, null], "900 K": [null, null, null, null]}}, "fermi_level_below_the_valence_band_top_eV": {"300 K": [-0.16, -0.1, -0.03, 0.08], "600 K": [-0.34, -0.22, -0.1, 0.07], "900 K": [-0.53, -0.36, -0.17, 0.05]}, "conductivity_mass_in_electron_masses": {"300 K": [8.6, 8.6, 8.6, 7.3], "600 K": [7.4, 7.4, 7.3, 6.2], "900 K": [6.3, 6.3, 6.2, 5.5]}, "seebeck_mass_in_electron_masses": {"300 K": [4.3, 4.3, 4.2, 3.1], "600 K": [3.6, 3.6, 3.5, 3.2], "900 K": [3.3, 3.3, 3.2, 3.0]}, "highest_power_factor_over_relaxation_time_1e10_W_per_m_K2_s": {"300 K": 3.7, "600 K": 11, "900 K": 19}, "doping_at_that_power_factor_per_cm3": {"300 K": 4e+20, "600 K": 1e+21, "900 K": 1e+21}, "seebeck_coefficient_at_that_power_factor_microvolt_per_K": {"300 K": 166, "600 K": 156, "900 K": 193}, "gap_of_these_bands_eV": 3.68}, "structure": {"cell": {"a": 3.623, "c": 26.03}, "sites": [["Y", "2g", 0, 0.5, 0.4415], ["Zr", "2g", 0, 0.5, 0.0488], ["Zr", "2g", 0, 0.5, 0.2454], ["Zr", "2g", 0, 0.5, 0.6555], ["Zr", "2g", 0, 0.5, 0.8532], ["O", "1a", 0, 0, 0], ["O", "1b", 0.5, 0.5, 0], ["O", "1c", 0.5, 0.5, 0.5], ["O", "2e", 0, 0, 0.1017], ["O", "2e", 0, 0, 0.2028], ["O", "2e", 0, 0, 0.3031], ["O", "2e", 0, 0, 0.4022], ["O", "2f", 0.5, 0.5, 0.0942], ["O", "2f", 0.5, 0.5, 0.1898], ["O", "2f", 0.5, 0.5, 0.287], ["O", "2f", 0.5, 0.5, 0.3855]], "relaxed_in": "r²SCAN", "starting_structure": "a calculated one from the Alexandria database"}, "ground_state": {"method": "r²SCAN", "program": "dft", "energy_above_hull_meV_per_atom": 103, "magnetic_order": "none"}, "notes_on_the_results": {"notes": ["The holes are so heavy that they may hop rather than move in bands, which the calculation assumes.", "The bands are r²SCAN's, corrected by a fit to HSE06's own levels at 36 k-points. Near the edges the fit misses a point that is left out of it by about 1 meV, on average.", "The bands have a gap of 3.68 eV, against a gap of 2.71 eV in r²SCAN with spin–orbit coupling.", "The sums count the calculated bands' states within 1.2 eV of the band edges, with BoltzTraP2's limit on the Fermi function's argument (fd._FD_XMAX) set to 60. For the second set, our script finds the mean squared velocity at each energy in bins of 0.005 meV, on up to eight randomly shifted k-meshes.", "BoltzTraP2 interpolated the bands from 405 k-points that symmetry leaves distinct, and misses further points near the edges by about 1 meV. The crystal's lattice planes lie up to 26.0 Å apart, so each k-point near a band edge was put on a line of 16 across the zone, at right angles to those planes. As a check, the sums were repeated with lines of half as many, and with a Fourier series that is smoother from one line to the next, each time with other random shifts. That changes the given tables of Seebeck coefficients and conductivities by 3% or less, with a coefficient's size taken as at least 86 μV/K and at most 500. Any that it changes by over 5%, or doesn't give, is null, as is an axis's coefficient wherever its conductivity is. So is any mass or power factor that rests on one, or itself changes by over 10%, or whose best doping isn't settled.", "The values without an axis are for grains of all orientations side by side. It can conduct under 5% as well along c as it does at best, so the coefficient there is of little use.", "The highest power factor is sought among the dopings of 10¹⁷ to 10²¹ per cm³ that give the coefficient the carriers' own sign, and leave the Fermi level within 0.5 eV of the gap. At 600 and 900 K it is still rising at one of those limits."]}, "run_times": {"this_property": ["r²SCAN+SOC single point with band energies, 5 runs (29 atoms, 49 k-points): from 28 s (bands at 13 k-points) to 80 s (bands at 57 k-points) on 16 vCPUs, summing to 4.1 min.", "Gaussian-process model of a hybrid's correction to the bands, 3 runs: 1 to 2 s each on 4 vCPUs (AMD EPYC), summing to 4 s.", "HSE06+SOC single point with band energies, 5 runs (29 atoms, 25 k-points, bands at 6 k-points, light settings): 2.4 to 6.3 min each on 16 vCPUs, summing to 17 min.", "r²SCAN+SOC single point with band energies, 6 runs (29 atoms, 49 k-points): from 76 s (bands at 57 k-points) to 1.9 min (bands at 58 k-points) on 16 vCPUs (Intel Xeon), summing to 9.9 min.", "BoltzTraP2, band interpolation and Boltzmann transport, 3 runs (29 atoms, 36 bands): from 67 s (225 irreducible k-points) to 3.2 min (405 irreducible k-points) on 4 vCPUs (AMD EPYC), summing to 6.6 min.", "Together these used 8.6 vCPU-hours."]}}